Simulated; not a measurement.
{"formula": "Sc2PdGa2", "space_group": "C2/m", "property": "plasma frequency and Fermi velocity", "method": {"name": "r²SCAN", "program": "The DFT code and BoltzTraP2 26.3.1", "known_error": "In our tests on 28 metals, its plasma frequencies missed the measured ones by 13% in the median and were mostly too high, most of all in the magnets Fe and FeSn, at 1.7 and 2.6 times the measured."}, "notes": ["BoltzTraP2 interpolated the bands from 326 irreducible k-points. The sums over the Fermi surface are at 300 K, without spin–orbit coupling. The plasma frequency is Drude's, unscreened. All electrons are taken to have one mean free path λ, which isn't calculated. Correlations that make electrons heavier are left out."], "caution": "The crystal's structure or ground state is in some doubt; see the notes after the results.", "structure": {"cell": {"a": 10.16, "b": 4.152, "c": 9.826, "beta": 116.3}, "sites": [["Sc", "4i", 0.0048, 0, 0.3271], ["Sc", "4i", 0.1806, 0, 0.1109], ["Pd", "4i", 0.2794, 0, 0.6595], ["Ga", "4i", 0.3609, 0, 0.4405], ["Ga", "4i", 0.4676, 0, 0.1116]], "relaxed_in": "r²SCAN", "starting_structure": "a calculated one from the Alexandria database"}, "values": {"plasma_frequency_eV": 3.05, "rms_fermi_velocity_1e5_m_per_s": 3.57, "resistivity_times_mean_free_path_1e-16_ohm_m2": 20.8, "lowest_plasma_frequency_eV": 1.95, "highest_plasma_frequency_eV": 3.93, "resistivity_times_mean_free_path_along_best_axis_1e-16_ohm_m2": 13.1, "resistivity_times_mean_free_path_along_worst_axis_1e-16_ohm_m2": 43.4}, "ground_state": {"method": "r²SCAN", "program": "dft", "energy_above_hull_meV_per_atom": 21, "magnetic_order": "none"}, "notes_on_the_results": {"notes": ["The plasma frequency is 3.93 eV along b, 2.95 at 8° from a and 1.95 at 8° from the normal to the ab plane, with a root mean square of 3.05. On their own k-mesh, these sums have 0.52 states per eV and atom at the Fermi level.", "The resistivity times λ is 13.1 × 10⁻¹⁶ Ω m² along b, 22.1 at 13° from a and 43.4 at 13° from the normal to the ab plane, with a harmonic mean of 20.8.", "The remaining notes are on the crystal's structure and ground state.", "Another structure of this formula, one from OQMD in space group P4/mbm, lies 8 meV per atom below the crystal."]}, "run_times": {"this_property": ["r²SCAN single point with band energies, 3 runs (10 atoms, 288 k-points): from 13 s (bands at 134 k-points) to 22 s (bands at 320 k-points) on 16 vCPUs (AMD EPYC), summing to 50 s.", "BoltzTraP2, band interpolation and Boltzmann transport, 2 runs (10 atoms): 3 s (7 bands, 134 irreducible k-points) and 3 s (8 bands, 326 irreducible k-points) on 4 vCPUs (AMD EPYC).", "Together these used 14 vCPU-minutes."]}}